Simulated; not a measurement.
{"formula": "K2LiFeH6", "space_group": "P-3m1", "property": "refractive index and optical absorption", "method": {"name": "r²SCAN by independent particles, moved to HSE06's gap, without excitons, local fields, phonons or spin–orbit coupling", "program": "dft", "known_error": "We have no test on magnets, and in our tests on 54 other crystals with direct gaps over 1.2 eV, it missed the refractive index measured below the gap by 3% on average."}, "notes": ["HSE06 can open a false gap in a magnetic chalcogenide, pnictide or intermetallic compound of V, Cr, Fe, Co or Ni that is really a metal, or make a real gap far too wide: in one of our tests three times the measured one.", "The onsets share the error of HSE06's gap. In our tests on 44 magnetic insulators of 3d metals, HSE06 missed the measured gap, mostly an edge of absorption, by 0.7 eV on average, and was usually too wide.", "The remaining notes are on the crystal's structure and ground state.", "r²SCAN can choose the wrong magnetic order, or give one to a crystal that really has none."], "caution": "Some of these results are doubtful; see the notes after them.", "values": {"refractive_index_at_long_wavelengths": 1.65, "electronic_permittivity": 2.73, "refractive_index_at_589_nm": 1.68, "refractive_index_at_589_nm_by_polarisation": {"across c": 1.66, "along c": 1.72}, "birefringence_at_long_wavelengths": 0.055, "birefringence_at_589_nm": 0.064, "abbe_number": 33, "onset_of_direct_absorption_at_1_per_μm_eV": 4.31, "onset_above_band_gap_eV": 0.81, "onset_of_direct_absorption_at_10_per_μm_eV": 6.73, "direct_absorption_at_589_nm_per_μm": 0, "efficiency_of_an_ideal_solar_cell_0.5_μm_thick_by_direct_absorption_percent": 0.1}, "structure": {"cell": {"a": 5.619, "c": 4.785}, "sites": [["K", "2d", "1/3", "2/3", 0.276], ["Li", "1a", 0, 0, 0], ["Fe", "1b", 0, 0, 0.5], ["H", "6i", 0.1326, 0.8674, 0.7009]], "relaxed_in": "r²SCAN", "starting_structure": "a calculated one, made by putting other elements into a structure from the Materials Project or the Crystallography Open Database and relaxing it with the learned potential PET-OMat"}, "ground_state": {"method": "r²SCAN", "program": "dft", "energy_above_hull_meV_per_atom": 0, "magnetic_order": "antiferromagnetic"}, "notes_on_the_results": {"notes": ["Every transition is moved up by 2.22 eV, which makes the least direct gap 3.52 eV, as in HSE06. That is also its band gap, to within 0.02 eV.", "The transition across r²SCAN's least direct gap is forbidden or nearly so: its Kane energy 2|p|²/m is under 0.01 eV. No transition at that point up to 3.0 eV higher has a mean Kane energy of 1 eV.", "Direct absorption that is under 1 per μm, but can still matter in a thick piece, begins at the least direct gap of 3.52 eV.", "Some polarisation reaches 1 per μm at 4.30 eV, and at 4.70 eV all of them do, a spread of 0.40 eV. By axis, it is first reached at 4.33 eV across c and 4.30 eV along c.", "Up to 11 eV, the mean ε₂, smoothed by 0.1 eV, has peaks of 0.35 at 4.6 eV, 0.53 at 6.1 eV, 4.8 at 7.2 eV and 2.5 at 9.7 eV.", "The shift exceeds the gap that it corrects, so the strength of the absorption near the edge is uncertain. Where that absorption is strong, the index is uncertain too, even at long wavelengths. In a magnet one shift for all transitions is crude, and those within an ion's own shell, which colour many such crystals, are missing. Its magnetic order, with its orbitals, has less symmetry than the given structure, and so adds to any difference between polarisations. Domains, or warmth, would average that part out.", "The order of its spins splits polarisations that the given structure makes alike, so the spread of the onsets is unsure, and the birefringence may owe something to that order.", "The remaining notes are on the crystal's structure and ground state.", "In its magnetic order, a distortion strains the crystal by up to 0.5% and shifts atoms by up to 0.03 Å, which is averaged out in the structure that is given.", "Without a U, the gap in r²SCAN of a compound with moments on an open d shell can be several times too narrow."]}, "run_times": {"this_property": ["HSE06 single point with band energies (20 atoms, 36 k-points, bands at 3 k-points, spin-polarised): 31 s on 16 vCPUs (AMD EPYC).", "r²SCAN single point with independent-particle optics (20 atoms, 160 k-points, 80-point k-mesh for the optics, 111 bands, k·p interpolation between the k-points, spin-polarised): 49 s on 16 vCPUs (Intel Xeon).", "r²SCAN single point with independent-particle optics (20 atoms, 160 k-points, 1 k-point for the optics, 36 empty bands, spin-polarised): 32 s on 16 vCPUs (Intel Xeon).", "Together these used 30 vCPU-minutes."]}}